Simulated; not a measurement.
{"formula": "HfZrW4", "space_group": "F-43m", "property": "Bader charges", "method": {"name": "r²SCAN, with Bader's analysis of the density", "program": "our DFT code", "known_error": "In our tests on over 100 crystals, our DFT code's and VASP's mean charges of an element differed by 0.01 e in the median, and by about 0.3 e at most, in perchlorates, where our DFT code's match a calculation with all the electrons."}, "notes": ["A Bader charge is not an oxidation state: in a salt it's usually smaller, and in an alloy it also counts how the atoms share the space.", "Our own script averages the atoms' charges, and gives any maximum of the density on a bond between two like atoms of a non-metal or metalloid to those atoms.", "Electrons between the atoms, as in an electride, count as an atom's unless the density has a maximum there.", "The values leave out spin–orbit coupling."], "values": {"mean_charges_e": {"Hf": 1.53, "Zr": 1.55, "W": -0.77}, "mean_basin_volumes_Å3": {"Hf": 14.5, "Zr": 14.1, "W": 20.4}}, "structure": {"cell": {"a": 7.609}, "sites": [["Hf", "4a", 0, 0, 0], ["Zr", "4c", 0.25, 0.25, 0.25], ["W", "16e", 0.625, 0.625, 0.625]], "relaxed_in": "r²SCAN", "starting_structure": "a calculated one from the Materials Project"}, "ground_state": {"method": "r²SCAN", "program": "our DFT code", "energy_above_hull_meV_per_atom": 0, "magnetic_order": "none"}, "run_times": {"this_property": ["Our DFT code, r²SCAN single point with Bader charges (6 atoms, 9×9×9 k-mesh): 18 s on 4 vCPUs (AMD EPYC)."]}}